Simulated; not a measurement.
{"formula": "Ba3Nb2O8", "space_group": "R-3m", "property": "Raman spectrum", "method": {"name": "harmonic modes at Γ, from force constants, Born charges and Raman tensors by perturbation theory in r²SCAN, with Placzek's formula for a powder's areas at 532 nm and 300 K, off resonance", "program": "The DFT code, with our own scripts for the modes, their symmetries and their areas", "known_error": "In our tests on 40 insulators, half of 110 measured Raman lines were met within 1.4%, and nine in ten within 7%; none of those crystals had an imaginary mode at Γ."}, "notes": ["Strongest means of largest area. Widths aren't calculated, and a narrow line may stand taller.", "Only a few kinds of bond are examined in naming a mode's motion, so it may also stretch others.", "The remaining notes are on the crystal's structure and ground state.", "In a wide-gap oxide of Ti, V, Nb, Ta, Mo or W, the gap in r²SCAN is typically 0 to 15% below the measured edge of absorption, by our tests."], "caution": "Some of these results are doubtful; see the notes after them.", "structure": {"cell": {"a": 6.06, "c": 21.367}, "sites": [["Ba", "3a", 0, 0, 0], ["Ba", "6c", 0, 0, 0.1993], ["Nb", "6c", 0, 0, 0.4055], ["O", "6c", 0, 0, 0.3196], ["O", "18h", 0.1663, 0.8337, 0.5655]], "relaxed_in": "r²SCAN", "starting_structure": "a measured one from the Crystallography Open Database"}, "values": {"lines_allowed_by_symmetry": 11, "strongest_line_cm-1": null, "strongest_line_percent_of_area": null, "strongest_line_efficiency_1e-9_per_cm_per_sr": null, "total_efficiency_1e-9_per_cm_per_sr": null, "lines": [{"frequency_cm-1": 86, "symmetry": "Eg", "area_percent_of_strongest": null, "kinetic_energy_and_motion": "Ba 75%"}, {"frequency_cm-1": 100, "symmetry": "A1g", "area_percent_of_strongest": null, "kinetic_energy_and_motion": "Ba 74%, Nb 19%"}, {"frequency_cm-1": 106, "symmetry": "Eg", "area_percent_of_strongest": null, "kinetic_energy_and_motion": "Nb 45%, O 34%, Ba 21%; shifts NbO₄ groups"}, {"frequency_cm-1": 138, "symmetry": "Eg", "area_percent_of_strongest": null, "kinetic_energy_and_motion": "O 95%; turns NbO₄ groups"}, {"frequency_cm-1": 165, "symmetry": "A1g", "area_percent_of_strongest": null, "kinetic_energy_and_motion": "Nb 52%, Ba 26%, O 22%; shifts NbO₄ groups"}, {"frequency_cm-1": 278, "symmetry": "Eg", "area_percent_of_strongest": null, "kinetic_energy_and_motion": "O 98%; bends NbO₄ groups"}, {"frequency_cm-1": 319, "symmetry": "Eg", "area_percent_of_strongest": null, "kinetic_energy_and_motion": "O 82%, Nb 18%; bends NbO₄ groups"}, {"frequency_cm-1": 385, "symmetry": "A1g", "area_percent_of_strongest": null, "kinetic_energy_and_motion": "O 93%; bends NbO₄ groups"}, {"frequency_cm-1": 711, "symmetry": "Eg", "area_percent_of_strongest": null, "kinetic_energy_and_motion": "O 79%, Nb 21%; stretches Nb–O antisymmetrically"}, {"frequency_cm-1": 751, "symmetry": "A1g", "area_percent_of_strongest": null, "kinetic_energy_and_motion": "O 78%, Nb 22%; stretches Nb–O antisymmetrically"}, {"frequency_cm-1": 852, "symmetry": "A1g", "area_percent_of_strongest": null, "kinetic_energy_and_motion": "O 100%; stretches Nb–O symmetrically"}], "optical_modes_by_where_symmetry_allows_them": {"Raman": "5A1g + 6Eg", "infrared": "5A2u + 6Eu", "neither Raman nor infrared": "A1u + A2g"}, "mean_electronic_permittivity": 3.56}, "ground_state": {"method": "r²SCAN", "program": "dft", "energy_above_hull_meV_per_atom": 24, "magnetic_order": "none"}, "notes_on_the_results": {"notes": ["By the unsettled areas, the line of largest area, at 278 cm⁻¹ and of symmetry Eg, has an efficiency of 267 × 10⁻⁹ per cm and steradian, and 49% of the area of all the lines. Together, they have 550 × 10⁻⁹ per cm and steradian.", "No strongest line or area counts as a value, since the structure is unstable as calculated.", "An imaginary frequency means that in r²SCAN the crystal would distort along that vibration. Moving the atoms along the vibration at 47i cm⁻¹ would lower the space group to R-3.", "An imaginary mode, A2g at 47i cm⁻¹, isn't Raman-active, and so isn't among the lines.", "Its harmonic spectrum, by frozen waves, has a mode of 47i cm⁻¹ at Γ, so the crystal may distort at 0 K, and all of this is for the undistorted structure."]}, "run_times": {"this_property": ["r²SCAN DFPT Γ-point phonons, permittivity and Born charges with their ground state (13 atoms, 50 k-points, further k-points of its own for the field's response): 22 s on 16 vCPUs (AMD EPYC).", "r²SCAN DFPT Raman tensors and χ⁽²⁾ with their ground state (13 atoms, 3×3×3 k-mesh, further k-points of its own for the field's response): 24 s on 16 vCPUs (AMD EPYC).", "Together these used 12 vCPU-minutes."]}}